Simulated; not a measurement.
{"film": "amorphous Ga–Zn oxide (Ga:Zn = 1:5)", "defect": "one added O", "series": "Added O atoms in amorphous Ga–Zn oxide (Ga:Zn = 1:5), from site to site", "method": "Plane-wave PAW DFT in our DFT code, at the one k-point (¼, ¼, ¼) and at the film's own fixed lattice. r²SCAN found the structures, with the middle of a smooth cutoff at 330 eV in the searches and then at 540 eV. HSE06, DD-PBE0 and HISS are single points at those structures, at 510 eV. DD-PBE0 has 1/ε∞ = 0.288 of exact exchange, by the film's calculated ε∞, and HISS is a double range-separated hybrid. An even number of electrons was relaxed without spin, and then tested for a lower magnetic state in r²SCAN, but in the hybrids only at a peroxide's saddles with a narrow gap. \"HSE06, relaxed\" is no single point, but has each structure converged again in HSE06. At each charge DFT relaxed starting structures about the site. Where a first round of those gave a form of the wanted sort, with an even number of electrons, a learned potential proposed more. The lowest form of that sort was taken, which needn't be the lowest in the cell. Where hops were searched, it then settled, step by step, into any lower minimum that it reaches with its charge kept, either over less than 0.2 eV or, if that minimum is no hop away, by a way no higher than its lowest hop. The film wasn't annealed about it. At −2 the added O is an oxide ion like the rest, and is taken to be the one that is left over when all O are matched to the perfect film's sites by the least movement. At 0 two O are bonded, as a peroxide. The first starts lay within about 3.5 Å of the chosen O, and were followed wherever they relaxed to. The charge −1, which has one hole within 4.2 Å of the added O, was searched from their forms. A single hole counts as trapped if two atoms have at least 0.45 of its spin in r²SCAN, by Hirshfeld's moments. r²SCAN tends to spread a hole, and to distort the film too little about it. It may find none where a hybrid would, and the hybrids' single points may bind one too weakly. That, or a missed form, would make the correlation energy U too low. So a hole was also relaxed in HSE06 directly, with the metals pushed back from one O near the defect, and the spin set there. It began from r²SCAN's lowest minimum, or from the form with no hole, and r²SCAN's starts may include its result. In \"HSE06, relaxed\", levels and comparisons between sites take the lower of the two forms, unless that hole went over 4.2 Å away. Where it's over 0.1 eV the lower, those comparisons leave out the other methods' values that involve this charge, as a film's means always do. They leave out those values in every method where HSE06's hole didn't stay at the defect, and r²SCAN's lies over 0.2 eV above one that spread or went elsewhere. A formation energy has the Fermi level at the same method's conduction edge, counts O from ½O₂ at rest, and has Kumagai and Oba's correction for a charge's images. A level (q/q′) is the Fermi level at which those charges' lowest forms tie. Unless they say otherwise, levels are counted from the same method's conduction edge in the perfect cell, with its atoms at rest, so a positive one is in the band. The valence edge is that cell's highest filled level, and a level under it means that the holes would rather be in the band. Two charges' forms may lie at different places, and what is calculated from both then includes the energy of that move. The edges are from a 2×2×2 mesh through Γ. Electrons that spread over more than a quarter of the atoms are the band's, and give no value. Atoms' charges and spins, lengths and harmonic wavenumbers are r²SCAN's, the last with all but the defect's own atoms held. A free energy adds the ideal gases, those atoms' modes and an O₂'s spin states, less the chosen O's three modes for each O of the film that those atoms include or replace, and no other change in the film's vibrations or edges. To see whether the glass itself had relaxed, each of r²SCAN's forms was undone and relaxed, which can miss a gain. A form one hop away wasn't, and may include one. It's the end of a hop that was recorded, and others may end lower. In, Ga and Zn count as bonded to O, F or N within 2.65, 2.35 and 2.5 Å, and to Cl within 0.35 more. Two anions are bonded within 2.1 Å, or 2.3 with Cl. A metal's count of O leaves out an added O₂. Its bond to O is broken or made if it passes that length by 0.15 Å on both sides. Coordinates are in Å from the middle of the defect's anions, or from the O that has most of a lone hole, as are a form's distances to the chosen site and to other forms. The film's change leaves out any atom that is added or taken out, with its bonds.", "film's_making": "The film is modelled by 7 cubic, periodic and stoichiometric cells of 150 atoms, with no surface and no hydrogen of their own. A learned potential cooled each from a melt, at 30 K/ps from 1,900 to 700 K, at no pressure. Most compositions were cooled more slowly, but those like this one then tend to crystallise. 1 more of this film's cells was dropped for beginning to crystallise. r²SCAN relaxed the cells to zero pressure, though a cube keeps a shear stress of about 1 GPa, and aged them: it put a vacancy (neutral, and +2) or a proton at each O, or a hydride beside each metal atom, relaxed, undid that and relaxed again, and kept any form that was over 0.04 eV lower with no O–O or metal–metal bond. A wider search can still find lower ones. A sputtered or ALD film isn't made so, and its structure may differ.", "known_errors": "At 30 sites of ten such defects in three compositions, r²SCAN's search was repeated with up to twice the starts and other random shakes. Of their 55 forms, 51 kept their energy within 0.05 eV. The other four differed by 0.3 to 0.5 eV (20 to 35% of r²SCAN's mean gap), two each way, so a search can miss a lower form. In cells four times as large, relaxed again in r²SCAN at the lower cutoff and with no new search, 55 formation energies moved by 0.13 eV, and 39 levels by 0.12 (root mean squares; both about 9% of that gap). Those of charged added O, of two holes and of two trapped electrons moved by up to 0.5. At the same structures, 16 r²SCAN levels differed in VASP by 0.04 eV, and 47 formation energies by 0.08 (root mean squares; 3 and 6% of that gap). From each method's conduction edge, 27 two-electron levels of added O, and of N, F or Cl in an O's place, lay on average 0.60 eV higher in r²SCAN than in the RPA with G₀W₀'s edge, and 0.42 higher in HSE06 (20 and 14% of G₀W₀'s gap). DD-PBE0's and HISS's differed from the RPA's by 2 and 4% of it (root mean squares).", "lab_check": "No energy or level of this defect in an amorphous film was compared with a measurement, so those and their trends with composition are unchecked. We found no sound measured energy of a peroxide of In, Ga or Zn. In crystals, the enthalpies of making Li₂O₂, SrO₂ and BaO₂ from their metals' oxides and O₂ were compared with measured ones, at 298 K and with r²SCAN's harmonic modes. HSE06's were too high by 0.29 eV for each added O (a root mean square; 49% of their size), which misses our bar of 0.2 eV, DD-PBE0's by 49%, HISS's by 41% and r²SCAN's by 27%. HSE06's changes between metals were off by 17% of the measured changes, within our bar of 50%. HSE06's gap of amorphous InGaZnO₄ is 21% under measured ones, and DD-PBE0's and HISS's are 8 to 9% over.", "cell": {"atoms": "Ga12 Zn60 O78", "side_Å": 12.34, "film's_density_g/cm³": 5.27}, "site": "cell 5, site 117, an O that was chosen at random, apart from its cell's others", "cell's_gap_eV": {"r²SCAN": 1.3, "HSE06": 2.52, "DD-PBE0": 3.59, "HISS": 3.4, "HSE06, relaxed": 2.54}, "calculated_static_permittivity_in_the_correction": 11.1, "charges": [{"charge": "0", "starting_structures": "48", "it_is": "a peroxide ion", "bonds": ["O–O at 1.503 Å"], "its_anions": [{"atom": "O", "its_metals_(and_how_many_O_each_has)": "Ga at 1.94 Å (4 O), Zn at 2.05 Å (4 O), Zn at 2.23 Å (5 O)", "Bader_charge_e": -0.78}, {"atom": "O", "its_metals_(and_how_many_O_each_has)": "Zn at 1.97 Å (4 O), Zn at 2.14 Å (5 O)", "Bader_charge_e": -0.66}], "from_the_chosen_site_Å": 2.91, "film's_change": {"furthest_move": "Zn by 0.34 Å"}, "atoms_within_3.5_Å_xyz": "O 0.53 0.41 0.35; O -0.53 -0.41 -0.35; Zn -1.91 -0.11 1.01; Zn 0.81 -1.06 1.77; Ga 1.83 1.03 -0.94; Zn -0.83 0.19 -2.38; Zn -0.23 2.49 0.59; O 1.05 0.56 -2.47; O -1.07 -1.10 2.51; O -2.13 1.79 1.04; O -0.87 2.94 -1.13; O 1.97 2.72 -0.21; O 1.57 -2.69 1.30; O 3.42 0.24 -0.64", "its_own_atoms'_wavenumbers_cm⁻¹": [849, 520, 457, 323, 227, 219], "formation_energy_eV": {"r²SCAN": 0.76, "HSE06": 0.93, "DD-PBE0": 0.91, "HISS": 0.81, "HSE06, relaxed": 0.92}, "to_add_for_a_free_energy_eV": {"against": "0.2 bar of O₂"}}, {"charge": "−1", "starting_structures": "8, of which 7 spread the hole over many atoms", "its_anions": [{"atom": "O", "its_metals_(and_how_many_O_each_has)": "Zn at 1.96 Å (5 O), Zn at 2.00 Å (4 O), Zn at 2.02 Å (5 O)", "Bader_charge_e": -0.84, "spin": 0.7}], "atoms_with_at_least_0.1_of_the_hole's_spin": [{"atom": "O", "its_metals_(and_how_many_O_each_has)": "Zn at 1.96 Å (5 O), Zn at 2.00 Å (4 O), Zn at 2.02 Å (5 O)", "Bader_charge_e": -0.84, "spin": 0.7, "is_the_defect's_own_atom": true}, {"atom": "O", "its_metals_(and_how_many_O_each_has)": "Ga at 1.84 Å (4 O), Zn at 1.94 Å (4 O), Zn at 1.98 Å (4 O)", "Bader_charge_e": -1.26, "spin": 0.1, "from_the_first_Å": 2.72, "is_the_defect's_own_atom": false}], "from_the_chosen_site_Å": 3.2, "film's_change": {"furthest_move": "Zn by 0.65 Å", "move_over_0.5_Å": "1 Zn", "bonds_broken": "1 Zn–O"}, "atoms_within_3.5_Å_xyz": "O 0.00 0.00 0.00; Zn -0.28 1.08 1.61; Zn 0.57 1.13 -1.55; Zn -1.64 -1.14 0.30; O -1.18 1.94 -1.49; O -2.22 0.37 1.60; O 1.94 1.75 1.27; O -2.27 -0.83 -1.67; O 0.48 -0.36 -2.89; O 1.82 -2.21 -0.88; O -0.92 -2.39 1.70; O 0.40 0.11 3.19; O 2.42 1.62 -1.61; Zn 2.31 0.25 2.43; Zn 2.17 -1.16 -2.43; O -0.72 2.95 1.71; Ga -2.41 0.89 -2.37", "formation_energy_eV": {"r²SCAN": 0.01, "HSE06": 0.15, "DD-PBE0": -0.35, "HISS": -0.42, "HSE06, relaxed": 0.12}, "of_which_the_images'_correction_in_r²SCAN_eV": 0.14, "the_hole_as_it_relaxed_in_HSE06_directly,_with_that_method's_lengths_and_spins": {"its_anions": [{"atom": "O", "its_metals_(and_how_many_O_each_has)": "Ga at 1.84 Å (4 O), Ga at 1.88 Å (5 O), Zn at 1.93 Å (4 O)"}], "atoms_with_at_least_0.1_of_the_hole's_spin": [{"atom": "O", "its_metals_(and_how_many_O_each_has)": "Zn at 1.98 Å (4 O), Zn at 2.00 Å (4 O), Zn at 2.03 Å (5 O)", "spin": 0.63, "is_the_defect's_own_atom": false}, {"atom": "O", "its_metals_(and_how_many_O_each_has)": "Zn at 1.95 Å (5 O), Zn at 1.97 Å (4 O), Zn at 2.03 Å (4 O), Zn at 2.15 Å (5 O)", "spin": 0.25, "from_the_first_Å": 2.4, "is_the_defect's_own_atom": false}], "from_the_chosen_site_Å": 3.91, "from_the_other_charges'_forms_Å": {"0": 3.4, "−2": 0.1}, "film's_change": {"furthest_move": "O by 1.23 Å", "move_over_0.5_Å": "4 O", "bonds_broken": "1 Ga–O and 2 Zn–O", "bonds_made": "2 Zn–O"}, "formation_energy_eV": {"HSE06, relaxed": 0.36}, "notes": ["This is from a second start. From the first, which isn't counted, the hole went to an O 5.6 Å away, where it lies 0.03 eV lower."]}}, {"charge": "−2", "starting_structures": "39", "it_is": "an oxide ion", "its_anions": [{"atom": "O", "its_metals_(and_how_many_O_each_has)": "Ga at 1.85 Å (4 O), Ga at 1.88 Å (5 O), Zn at 1.96 Å (4 O)", "Bader_charge_e": -1.33}], "from_the_chosen_site_Å": 3.93, "film's_change": {"furthest_move": "O by 1.23 Å", "move_over_0.5_Å": "4 O and 1 Zn", "bonds_broken": "1 Ga–O and 3 Zn–O", "bonds_made": "3 Zn–O"}, "atoms_within_3.5_Å_xyz": "O 0.00 0.00 0.00; Ga 0.76 0.31 1.65; Ga 1.52 -0.39 -1.04; Zn -1.65 -1.04 -0.17; O 2.42 0.19 0.70; O 0.69 0.06 -2.66; O -2.00 -0.80 1.75; Zn -1.98 1.23 1.57; O -0.11 1.94 2.04; O -2.44 0.20 -1.52; Ga -1.01 0.69 -2.68; O 1.76 -2.25 -0.96; O -1.11 -2.78 -0.74; O 1.27 -0.95 2.84; Zn 0.56 -3.24 0.23; O -0.76 2.51 -2.19", "its_own_atoms'_wavenumbers_cm⁻¹": [644, 572, 262], "formation_energy_eV": {"r²SCAN": -1.12, "HSE06": -1.33, "DD-PBE0": -2.22, "HISS": -2.06, "HSE06, relaxed": -1.34}, "of_which_the_images'_correction_in_r²SCAN_eV": 0.47, "to_add_for_a_free_energy_eV": {"against": "0.2 bar of O₂", "100 °C": 0.4}}], "between_the_charges'_forms_in_r²SCAN_Å": {"0 and −1": 2.0, "0 and −2": 3.4, "−1 and −2": 5.1}, "levels_from_the_conduction_edge_eV": {"(0/−2)": {"r²SCAN": -0.94, "HSE06": -1.13, "DD-PBE0": -1.56, "HISS": -1.44, "HSE06, relaxed": -1.13}, "(0/−1)": {"r²SCAN": -0.75, "HSE06": -0.78, "DD-PBE0": -1.25, "HISS": -1.23, "HSE06, relaxed": -0.8}, "(−1/−2)": {"r²SCAN": -1.13, "HSE06": -1.47, "DD-PBE0": -1.87, "HISS": -1.64, "HSE06, relaxed": -1.46}}, "those_levels_over_the_valence_edge_eV": {"(0/−2)": {"r²SCAN": 0.36, "HSE06": 1.39, "DD-PBE0": 2.03, "HISS": 1.96, "HSE06, relaxed": 1.41}, "(0/−1)": {"r²SCAN": 0.55, "HSE06": 1.74, "DD-PBE0": 2.34, "HISS": 2.17, "HSE06, relaxed": 1.74}, "(−1/−2)": {"r²SCAN": 0.17, "HSE06": 1.05, "DD-PBE0": 1.72, "HISS": 1.75, "HSE06, relaxed": 1.08}}, "correlation_energy_U,_the_second_electron's_level_less_the_first's_eV": {"r²SCAN": -0.38, "HSE06": -0.69, "DD-PBE0": -0.62, "HISS": -0.41, "HSE06, relaxed": -0.67}, "stablest_of_these_charges_at_the_conduction_edge,_before_any_hop": {"r²SCAN": "−2", "HSE06": "−2", "DD-PBE0": "−2", "HISS": "−2", "HSE06, relaxed": "−2"}, "those_methods_agree_on_it": true, "notes": ["At charge −1, r²SCAN's search also reached a form that is 0.17 eV lower, but isn't counted, as it spreads its hole over many atoms."], "note_on_the_runs": "A run of rough relaxations has up to four, with the time of all and the steps of the longest.", "run_times": ["rough r²SCAN relaxations of a search, in our DFT code, 37 runs (150 to 151 atoms): 62 to 1,446 s each on 4 vCPUs (AMD EPYC, Intel Xeon).", "relaxations with a learned potential, and not DFT, 2 runs (151 atoms): 4 to 5 s each on one shared H100.", "r²SCAN relaxation and single point, in our DFT code, 7 runs (150 to 151 atoms): 169 to 371 s each on 8 vCPUs (AMD EPYC, Intel Xeon).", "single points in HSE06, DD-PBE0, HISS, with the search for lower states, in our DFT code, 3 runs (151 atoms): 34 to 89 s each on one H100.", "HSE06 relaxation and single point, in our DFT code, 4 runs (151 atoms): 18 to 56 s each on one H100.", "r²SCAN force constants by finite differences, in our DFT code, 3 runs (150 to 151 atoms): 154 to 509 s each on 8 vCPUs (AMD EPYC, Intel Xeon).", "HSE06 relaxation and single point, in our DFT code, 2 runs (150 to 151 atoms): 290 to 1,951 s each on 16 vCPUs (AMD EPYC).", "the molecule O₂ in each method, in our DFT code (2 atoms): 270 s on 8 vCPUs (AMD EPYC).", "single points in HSE06, DD-PBE0, HISS, with the search for lower states, in our DFT code (150 atoms): 496 s on 16 vCPUs (AMD EPYC).", "single points in r²SCAN, HSE06, DD-PBE0, HISS, with the search for lower states, in our DFT code (150 atoms): 4,962 s on 16 vCPUs (Intel Xeon).", "single points in HSE06, with the search for lower states, in our DFT code (150 atoms): 33 s on one H100."]}